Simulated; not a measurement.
{"formula": "Cr2MnCo", "space_group": "P4mm", "property": "magnetic ground state among collinear orders", "method": {"name": "r²SCAN", "program": "dft", "known_error": "On metals of V to Ni other than oxides and halides in our tests, it told rightly whether a magnet has a net moment or is an antiferromagnet in 82 of 96, made strong magnets' net moments 14% too large on average, and gave moments to 13 of 22 that have no magnetic order. Its competing phases and elements may have used any of our builds. Put on one zero, their energies agreed within 0.13 meV per atom in nine of ten, but about one magnetic run in fifty ended in another state."}, "notes": ["The moments are spins alone, and a site's is that within a sphere whose radius is about 0.4 of its atom's shortest bond.", "A label such as Cr1 counts that element's sites, in the structure's order.", "The polarisation is averaged over about 0.1 eV.", "Moments that are too large can reverse the polarisation's sign, as they do in iron.", "r²SCAN puts the magnetic metals Cr, Fe and Co too low in energy beside many of their compounds, so one that has been made can seem unstable, most of all where that element is among its competing phases.", "In our tests r²SCAN made most magnetic metals' net moments too large, a few by over half. A weak moment can be several times too large, and even a large one may not be real.", "r²SCAN's large moments on Cr made several metals' volumes over 5% too large in our tests."], "caution": "Some of these results are doubtful; see the notes after them.", "structure": {"cell": {"a": 2.938, "c": 5.753}, "sites": [["Cr", "1a", 0, 0, 0], ["Cr", "1b", 0.5, 0.5, 0.2595], ["Mn", "1a", 0, 0, 0.5216], ["Co", "1b", 0.5, 0.5, 0.767]], "relaxed_in": "r²SCAN", "starting_structure": "a calculated one from the Alexandria database"}, "values": {"magnetic_order": "ferrimagnetic", "kind_of_order_is_decided_in_this_method": true, "net_moment_μB_per_formula_unit": 4.07, "magnetisation_T": 0.96, "site_moments_μB": {"Cr1": 2.15, "Cr2": -2.63, "Mn": 3.35, "Co": 1.36}, "spin_polarisation_at_fermi_level_percent": 76, "list_of_orders": [{"order": "the ground state's order (spins opposed in none of the Co–Cr1 pairs at 2.47 Å, none of the Co–Mn pairs at 2.51 Å, all of the Cr1–Cr2 pairs at 2.56 Å and all of the Cr2–Mn pairs at 2.57 Å)", "energy_meV_per_magnetic_atom": 0}, {"order": "spins opposed in all of the Co–Cr1 pairs at 2.47 Å, none of the Co–Mn pairs at 2.51 Å, all of the Cr1–Cr2 pairs at 2.56 Å and all of the Cr2–Mn pairs at 2.57 Å", "energy_meV_per_magnetic_atom": 69}, {"order": "spins opposed in none of the Co–Cr1 pairs at 2.47 Å, all of the Co–Mn pairs at 2.51 Å, all of the Cr1–Cr2 pairs at 2.56 Å and all of the Cr2–Mn pairs at 2.57 Å", "energy_meV_per_magnetic_atom": 174}]}, "ground_state": {"method": "r²SCAN", "program": "dft", "energy_above_hull_meV_per_atom": 93}, "notes_on_the_results": {"notes": ["By their coarse meshes of k-points, the list's energies can be several meV off.", "Spins are parallel out to 2.51 Å, and opposed in all of the Cr1–Cr2 pairs at 2.56 Å and in all of the Cr2–Mn pairs at 2.57 Å.", "This is the lowest state found from 31 collinear starts. The list's distances and energies, per Cr or Mn or Co atom, are from rougher runs with fewer k-points, on the structure relaxed from parallel spins. Some spins of a parallel start turned over by themselves, so there is no relaxed parallel state to compare with. The list leaves out further states, from +300 up."]}}